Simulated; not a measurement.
{"formula": "BaSr11Al4O16F4", "space_group": "P422", "property": "electric field gradients and quadrupole couplings", "method": {"name": "r²SCAN", "program": "dft", "known_error": "In our tests on 74 crystals, 83 quadrupole couplings of various elements lay typically 10% from the measured ones, and within 25% four times in five, though small ones can be far off."}, "notes": ["The gradients are for atoms at rest. Vzz is the tensor's principal value of largest size. A coupling is the size of eQVzz/h, for the isotope's tabulated quadrupole moment Q (Stone, IAEA, INDC(NDS)-0833, 2021). A site's number counts its element's sites in the structure's order.", "The remaining notes are on the crystal's structure and ground state.", "The gap in r²SCAN is typically 20 to 30% too narrow, by our tests."], "values": {"sites": {"Ba": {"Vzz_1e21_V_per_m2": 10.8, "asymmetry": 0.0, "isotope": "137Ba", "quadrupole_coupling_size_MHz": 61.4, "highest_NQR_line_MHz": 30.7}, "Sr1": {"Vzz_1e21_V_per_m2": 3.52, "asymmetry": 0.0, "isotope": "87Sr", "quadrupole_coupling_size_MHz": 25.9, "highest_NQR_line_MHz": 4.32}, "Sr2": {"Vzz_1e21_V_per_m2": 5.6, "asymmetry": 0.0, "isotope": "87Sr", "quadrupole_coupling_size_MHz": 41.3, "highest_NQR_line_MHz": 6.88}, "Sr3": {"Vzz_1e21_V_per_m2": 4.33, "asymmetry": 0.0, "isotope": "87Sr", "quadrupole_coupling_size_MHz": 31.9, "highest_NQR_line_MHz": 5.32}, "Sr4": {"Vzz_1e21_V_per_m2": 3.34, "asymmetry": 0.22, "isotope": "87Sr", "quadrupole_coupling_size_MHz": 24.6, "highest_NQR_line_MHz": 4.09}, "Al1": {"Vzz_1e21_V_per_m2": -1.67, "asymmetry": 0.39, "Vzz_axis": "along c", "isotope": "27Al", "quadrupole_coupling_size_MHz": 5.91, "highest_NQR_line_MHz": 1.72}, "Al2": {"Vzz_1e21_V_per_m2": -1.52, "asymmetry": 0.06, "Vzz_axis": "along c", "isotope": "27Al", "quadrupole_coupling_size_MHz": 5.39, "highest_NQR_line_MHz": 1.62}, "O1": {"Vzz_1e21_V_per_m2": -1.99, "asymmetry": 0.29, "isotope": "17O", "quadrupole_coupling_size_MHz": 1.23, "highest_NQR_line_MHz": 0.364}, "O2": {"Vzz_1e21_V_per_m2": -2.18, "asymmetry": 0.07, "isotope": "17O", "quadrupole_coupling_size_MHz": 1.35, "highest_NQR_line_MHz": 0.404}, "F1": {"Vzz_1e21_V_per_m2": 0.5, "asymmetry": 0.0}, "F2": {"Vzz_1e21_V_per_m2": 0.85, "asymmetry": 0.0}}}, "structure": {"cell": {"a": 6.794, "c": 11.163}, "sites": [["Ba", "1a", 0, 0, 0], ["Sr", "1b", 0, 0, 0.5], ["Sr", "1c", 0.5, 0.5, 0], ["Sr", "1d", 0.5, 0.5, 0.5], ["Sr", "8p", 0.1689, 0.3327, 0.2513], ["Al", "2e", 0.5, 0, 0], ["Al", "2f", 0.5, 0, 0.5], ["O", "8p", 0.1423, 0.3586, 0.6015], ["O", "8p", 0.1447, 0.3625, 0.8972], ["F", "2g", 0, 0, 0.2566], ["F", "2h", 0.5, 0.5, 0.2535]], "relaxed_in": "r²SCAN", "starting_structure": "a calculated one from the Materials Project"}, "ground_state": {"method": "r²SCAN", "program": "dft", "energy_above_hull_meV_per_atom": 1, "magnetic_order": "none"}, "notes_on_the_results": {"notes": ["By Löwdin's projections, Al1's p orbital along the axis of Vzz holds 0.46 electrons, and the two across it 0.44 each on average; Al2's p orbital along the axis of Vzz holds 0.46 electrons, and the two across it 0.44 each on average. These counts move charge from anions to cations, so they compare only between sites with like neighbours, and to about 0.03 electron. In our tests an imbalance of under 0.2 electron followed the gradient poorly."]}, "run_times": {"this_property": ["r²SCAN single point with electric field gradients (36 atoms, 72 k-points): 19 s on 16 vCPUs (AMD EPYC).", "r²SCAN single point (36 atoms, 72 k-points): 27 s on 16 vCPUs (AMD EPYC).", "Together these used 12 vCPU-minutes."]}}